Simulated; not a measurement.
{"formula": "Co7Ir", "space_group": "Fm-3m", "property": "Mössbauer parameters", "of": {"nucleus": "193Ir"}, "method": {"name": "r²SCAN", "program": "dft", "known_error": "In our tests its isomer shifts missed 7 measured ones by 0.12 mm/s on average, of a range of 2.5, but none was in an alloy."}, "notes": ["The parameters are for atoms at rest. They are calculated with harder PAW data than usual. Velocities are for the γ ray of 73 keV.", "The hyperfine field rests on the calculated magnetic order, leaves out its orbital and dipolar parts, which can be as large, and isn't given as a value. It has hardly been tested at this nucleus, and may be several times off.", "The isomer shift is against Ir metal, from the density at the nucleus by a straight line that is fitted to the measured shifts of 7 sites. So few sites make the known error itself unsure, and five of them are complex ions, which we calculated in salts of our own choice.", "The values leave out spin–orbit coupling.", "The remaining notes are on the crystal's structure and ground state.", "r²SCAN puts the magnetic metals Cr, Fe and Co too low in energy beside many of their compounds, so one that has been made can seem unstable, most of all where that element is among its competing phases.", "The magnetic orders were compared without spin–orbit coupling, which is strong on Ir, and can change which is lowest.", "r²SCAN can give a metal moments that are too large, or that the real one lacks, and can choose the wrong order."], "structure": {"cell": {"a": 7.168}, "sites": [["Co", "4a", 0, 0, 0], ["Co", "24d", 0, 0.25, 0.25], ["Ir", "4b", 0.5, 0.5, 0.5]], "relaxed_in": "r²SCAN", "starting_structure": "a calculated one from the Alexandria database"}, "values": {"sites": {"Ir": {"isomer_shift_mm_per_s": 1.13, "quadrupole_splitting_mm_per_s": 0, "contact_hyperfine_field_T": null}}}, "ground_state": {"method": "r²SCAN", "program": "dft", "energy_above_hull_meV_per_atom": 12, "magnetic_order": "ferromagnetic"}, "notes_on_the_results": {"notes": ["At Ir the calculation gives a contact hyperfine field of −76.7 T, counted as positive along the crystal's net spin moment.", "By Löwdin's projections, Ir's d orbitals hold 8.14 electrons. These counts move charge from anions to cations, so they compare only between sites with like neighbours, and to about 0.03 electron."]}, "run_times": {"this_property": ["r²SCAN single point with electric field gradients (8 atoms, 16×16×16 k-mesh, spin-polarised, 800 eV cutoff): 61 s on 16 vCPUs (AMD EPYC).", "r²SCAN single point with electric field gradients (8 atoms, 2,000 k-points, spin-polarised, 800 eV cutoff): 55 s on 4 vCPUs (AMD EPYC).", "r²SCAN single point (8 atoms, 1,024 k-points, spin-polarised): 42 s on 4 vCPUs (AMD EPYC).", "Together these used 23 vCPU-minutes."]}}